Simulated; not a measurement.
{"formula": "C18H14Cl2PdS2", "space_group": "P-1", "property": "spin–orbit splittings at the band edges", "method": {"name": "r²SCAN with spin–orbit coupling", "program": "dft", "known_error": "In our tests on 11 semiconductors with no atom heavier than tellurium, r²SCAN's split-off energies were typically 5% under the measured ones (in Carrier and Wei, arXiv:cond-mat/0403409), while its gaps are usually too narrow, and its spin splittings have had only one test against measurement (Sakano et al., arXiv:1205.3005)."}, "notes": ["The bands, and so the gap, were made self-consistent with spin–orbit coupling, with no atom moved.", "The crystal has an inversion, which with time reversal keeps every level twofold, so no band's spins are split.", "Coordinates of k are in the reciprocal axes of the conventional cell.", "The remaining notes are on the crystal's structure and ground state.", "In a crystal of molecules, the gap in r²SCAN+rVV10 was typically 35 to 45% narrower than by G₀W₀ in our tests."], "values": {"r²SCAN_gap_without_the_coupling_eV": 2.24, "r²SCAN_gap_with_the_coupling_eV": 2.22, "valence_top_at": "zone-boundary point k = (0.5, 0, 0)", "conduction_bottom_at": "zone-boundary point k = (0, 0.5, 0)", "valence_spin_splitting_meV": 0, "valence_spin_splitting_coefficient_α_eV_Å": 0, "conduction_spin_splitting_meV": 0, "conduction_spin_splitting_coefficient_α_eV_Å": 0}, "structure": {"cell": {"a": 9.773, "b": 10.174, "c": 10.493, "alpha": 76.73, "beta": 62.38, "gamma": 67.93}, "sites": [["Pd", "2i", 0.1588, 0.3529, 0.4862], ["C", "2i", 0.1258, 0.2447, 0.1065], ["C", "2i", 0.1527, 0.3131, 0.9702], ["C", "2i", 0.1576, 0.2923, 0.2008], ["C", "2i", 0.1945, 0.9402, 0.3458], ["C", "2i", 0.2059, 0.4315, 0.9304], ["C", "2i", 0.2033, 0.8747, 0.8541], ["C", "2i", 0.2195, 0.4057, 0.1571], ["C", "2i", 0.2402, 0.4782, 0.0233], ["C", "2i", 0.2425, 0.0444, 0.3647], ["C", "2i", 0.2738, 0.7898, 0.739], ["C", "2i", 0.2855, 0.8579, 0.9379], ["C", "2i", 0.2974, 0.8009, 0.3323], ["C", "2i", 0.3908, 0.0111, 0.372], ["C", "2i", 0.4267, 0.6899, 0.7063], ["C", "2i", 0.4398, 0.7598, 0.9056], ["C", "2i", 0.4456, 0.7666, 0.3392], ["C", "2i", 0.4898, 0.3224, 0.2116], ["C", "2i", 0.4926, 0.8713, 0.3585], ["H", "2i", 0.0771, 0.1566, 0.1408], ["H", "2i", 0.0771, 0.966, 0.3441], ["H", "2i", 0.0861, 0.9555, 0.8767], ["H", "2i", 0.1264, 0.2778, 0.8962], ["H", "2i", 0.219, 0.4879, 0.8266], ["H", "2i", 0.2117, 0.8014, 0.6721], ["H", "2i", 0.2312, 0.9217, 0.0292], ["H", "2i", 0.2584, 0.72, 0.3199], ["H", "2i", 0.283, 0.5695, 0.9932], ["H", "2i", 0.3911, 0.1562, 0.6368], ["H", "2i", 0.4256, 0.0929, 0.3887], ["H", "2i", 0.4828, 0.6253, 0.6153], ["H", "2i", 0.4756, 0.3425, 0.6676], ["H", "2i", 0.5029, 0.7496, 0.9708], ["S", "2i", 0.1007, 0.2199, 0.3834], ["S", "2i", 0.2889, 0.4501, 0.2654], ["Cl", "2i", 0.0377, 0.2366, 0.7081], ["Cl", "2i", 0.2194, 0.495, 0.585]], "relaxed_in": "r²SCAN+rVV10", "starting_structure": "a measured one from the Crystallography Open Database"}, "ground_state": {"method": "r²SCAN+rVV10", "program": "dft", "energy_above_hull_meV_per_atom": 158, "magnetic_order": "none"}, "notes_on_the_results": {"notes": ["Without the coupling, neither edge is a threefold level that lies clear of the other bands, so no split-off energy is given."]}, "run_times": {"this_property": ["r²SCAN single point, 2 runs (74 atoms): 12 s (18 k-points) and 21 s (4×4×4 k-mesh) on 16 vCPUs (AMD EPYC).", "r²SCAN single point with band energies, 2 runs (74 atoms, 18 k-points): 26 s (bands at 44 k-points) and 28 s (bands at 68 k-points) on 16 vCPUs (AMD EPYC).", "r²SCAN+SOC single point with band energies (74 atoms, 18 k-points, with a search for the band edges over many further k-points): 45 s on 16 vCPUs (AMD EPYC).", "Together these used 35 vCPU-minutes."]}}